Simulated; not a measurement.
{"material": "amorphous SiO₂/largely crystalline HfO₂ with an oxide layer of 75% Cs and 25% Mg", "family": "dipole layers between amorphous silica and largely crystalline hafnia", "design": {"dopant": "Cs", "codopant": "Mg", "share": 25}, "added_cations_1e14_per_cm2": {"Cs": 5.44, "Mg": 1.81}, "method": "Learned potentials made this structure. NEP89 quenched the two films, and PET-MAD relaxed them, and then, with every mass set to 25 u, melted the middle of the stack at 5000 K, held it at 3200 K for 4.5 ps, cooled it to 1400 K in 9 ps and then to 100 K, and relaxed it. r²SCAN at 500 eV (PAW, Γ point, dipole correction) then relaxed it for up to 12 steps, towards 0.12 eV/Å. Atoms tagged 0 stayed where the potentials put them, and those tagged 2 moved as one body. The undoped stacks' and crystalline oxides' values were calculated beforehand in the DFT code, with the same PAW files. A threshold shift is the vacuum step of a blank, which is the same stack with a layer of HfO₂, less this stack's.", "check_against_measurements": "This method missed its check: for six elements, differences between mean shifts were 0.32 V off, where 0.25 was allowed and predicting no change gives 0.44. That supports a large change's direction, and not its size. The other quantities are unchecked. No measured shift was compared for Cs.", "limits": "There is no silicon channel, gate metal or fixed charge, and the layer was put at the interface by hand. The potentials have no explicit long-range electrostatics. PET-MAD's energies favour large dipoles more than r²SCAN's do, so it probably exaggerates differences between layers. The slab's free faces can set its gap. The melt's height is fixed by an assumed volume for each oxide, which the added thickness mostly repeats.", "note": "This is one small glass. Its step scatters from glass to glass by 0.6 to 1.2 V, depending on the layer, so only the mean of many is a prediction. A state's shares are as the DFT code divides it among the atoms, and another division would give other shares.", "zero_of_the_shifts": "The blank only adds HfO₂ to HfO₂, which should shift nothing, yet its vacuum step lies 0.26 ± 0.05 V from that of the stack with no layer, for an unknown cause. So the zero of these shifts is unsure by about that much, and those from the blank were mostly more negative than the measured ones.", "threshold_shift_of_all_cells_V": {"mean": -1.752, "standard_error": 0.116, "cells": 122, "mean_from_the_stack_with_no_layer": -1.481}, "r2SCAN": {"vacuum_step_hafnia_less_silica_eV": -1.081, "slab_gap_eV": 3.738, "highest_filled_state_shares": {"O": 0.92, "Si": 0.04, "Hf": 0.0, "Cs": 0.03, "Mg": 0.0}, "lowest_empty_state_shares": {"O": 0.45, "Si": 0.01, "Hf": 0.33, "Cs": 0.2, "Mg": 0.01}, "threshold_shift_V": -0.559, "largest_force_left_eV_per_angstrom": 0.194, "dopants": {"Cs": {"effective_coordination_number": 5.34, "oxygen_bond_angstrom": 3.042, "share_of_its_oxygens_on_Si": 0.6, "share_of_its_oxygens_on_Hf": 0.4}, "Mg": {"effective_coordination_number": 3.89, "oxygen_bond_angstrom": 1.981, "share_of_its_oxygens_on_Si": 0.57, "share_of_its_oxygens_on_Hf": 0.43}}, "Si_O_Si_bridges": 45, "oxygens_on_one_Si": 6, "O_O_bonds": 0}, "HSE06_on_that_structure": {"vacuum_step_hafnia_less_silica_eV": -1.186, "slab_gap_eV": 4.745}, "structure_from_the_learned_potentials": {"cell_angstrom": [10.5, 10.5, 30.0], "elements": "O O Si O Si O Si O O O O Si O Si O O Si O O O O O O Si O O O O Si O O O Si Si Si O O Si O O Si O Si O O Si Si O O Si O Si Si O Si Si O O O O O O O O O O O Si O O Si Si O O Hf Hf O O O Hf Hf O O O O Hf Hf O Hf O Hf Hf O O O O O O O Hf Hf O O O O O O O O O Hf Hf O O O Hf Hf O O Hf O Hf O O O O Hf O Hf Hf O Hf Hf O O O O O Hf O Hf O O O Cs Cs O Mg O Cs O Cs Cs O Mg O Cs", "tags": "0000110011101101010100000011000010000101101100111010111101000110010010101112212211121221222121112122111121111221121212222122211122211222121212211111111111111", "positions_angstrom": [[2.664, 7.051, 7.544], [5.564, 3.476, 8.015], [6.219, 0.589, 7.045], [2.446, 10.055, 8.955], [3.637, 5.448, 12.713], [6.508, 2.963, 12.133], [6.163, 3.412, 6.515], [1.375, 8.033, 5.511], [7.764, 8.44, 12.712], [6.51, 6.702, 10.092], [0.081, 7.086, 12.384], [8.824, 4.387, 7.333], [4.736, 6.545, 12.162], [4.862, 2.903, 12.001], [7.292, 1.156, 8.158], [0.659, 5.753, 10.181], [5.41, 6.345, 6.022], [3.986, 7.273, 9.815], [6.736, 7.254, 5.712], [9.906, 0.106, 9.441], [0.376, 8.959, 7.763], [8.032, 5.595, 8.013], [9.531, 3.603, 8.573], [0.558, 3.048, 8.595], [3.46, 4.846, 8.594], [6.916, 9.828, 6.311], [4.132, 1.621, 12.484], [7.576, 9.864, 10.247], [0.179, 8.973, 6.164], [4.008, 6.889, 5.327], [3.392, 2.081, 8.616], [5.607, 4.732, 5.698], [1.218, 4.486, 11.01], [7.649, 8.38, 6.503], [3.836, 6.4, 8.471], [9.908, 4.815, 6.192], [5.872, 1.86, 6.048], [7.744, 1.94, 12.1], [5.21, 6.528, 7.62], [0.772, 8.512, 10.286], [10.277, 3.225, 13.667], [7.77, 8.082, 8.113], [5.221, 7.409, 10.863], [9.023, 7.037, 10.137], [9.162, 8.438, 5.865], [3.307, 0.58, 7.993], [7.814, 6.818, 9.094], [7.206, 0.477, 12.554], [0.35, 4.197, 12.371], [0.934, 4.253, 6.087], [2.672, 4.936, 11.499], [4.21, 3.451, 8.879], [8.282, 0.606, 9.494], [10.146, 4.543, 14.724], [0.752, 9.654, 9.129], [7.074, 9.496, 11.786], [0.987, 2.714, 5.465], [4.626, 3.41, 10.45], [1.383, 4.032, 7.616], [1.86, 5.415, 5.454], [4.829, 0.07, 7.741], [1.153, 3.135, 10.096], [8.339, 1.839, 10.578], [2.594, 0.757, 6.538], [7.766, 3.491, 6.533], [8.812, 2.664, 13.122], [0.278, 0.039, 5.658], [2.464, 6.873, 5.924], [5.544, 8.905, 11.374], [0.528, 1.597, 7.847], [0.012, 7.146, 10.798], [1.073, 1.298, 6.317], [4.98, 5.12, 19.032], [10.339, 5.142, 18.977], [8.843, 5.128, 20.427], [2.464, 8.678, 24.252], [0.994, 8.681, 22.858], [2.451, 3.586, 20.326], [8.965, 8.689, 22.651], [2.466, 1.676, 24.251], [8.676, 8.642, 20.509], [10.11, 10.429, 21.039], [7.642, 6.851, 20.411], [1.319, 10.429, 24.672], [7.324, 8.88, 18.911], [2.465, 5.174, 24.249], [10.382, 3.427, 23.136], [1.311, 3.631, 17.284], [7.719, 5.18, 24.236], [3.763, 6.927, 24.622], [5.128, 6.928, 23.146], [3.484, 1.672, 20.492], [3.762, 10.427, 24.627], [6.322, 6.929, 17.047], [2.365, 10.381, 20.884], [7.585, 10.437, 20.89], [8.965, 1.678, 22.654], [4.88, 3.395, 21.047], [0.997, 5.177, 22.853], [5.126, 10.428, 23.149], [3.699, 5.208, 20.57], [0.726, 6.809, 17.028], [0.73, 2.071, 14.081], [2.403, 6.676, 20.094], [3.711, 8.682, 22.666], [10.098, 1.548, 19.01], [10.115, 6.973, 20.906], [10.018, 8.816, 18.98], [4.825, 8.738, 18.988], [6.241, 8.679, 22.853], [5.129, 3.427, 23.146], [0.873, 3.189, 19.088], [10.127, 3.374, 20.936], [6.243, 1.676, 22.859], [7.605, 3.406, 20.946], [10.384, 6.928, 23.135], [3.47, 8.611, 20.465], [9.016, 6.932, 24.604], [6.572, 10.426, 24.671], [7.718, 8.68, 24.238], [8.969, 5.18, 22.651], [6.17, 7.04, 18.917], [1.318, 3.428, 24.673], [9.014, 10.431, 24.614], [3.715, 1.675, 22.665], [4.852, 10.426, 20.997], [0.902, 10.411, 19.478], [2.05, 8.81, 18.896], [7.72, 1.677, 24.242], [10.38, 10.431, 23.139], [3.763, 3.424, 24.622], [6.168, 10.471, 19.466], [8.759, 1.673, 20.56], [6.243, 5.18, 22.852], [6.574, 3.432, 24.667], [1.321, 6.926, 24.667], [4.813, 6.98, 21.002], [9.013, 3.43, 24.607], [0.712, 7.134, 18.966], [3.715, 5.174, 22.666], [6.251, 3.388, 19.496], [0.997, 1.679, 22.857], [6.574, 6.93, 24.666], [7.343, 1.67, 19.006], [7.772, 5.665, 12.607], [3.111, 2.287, 15.5], [7.57, 4.772, 18.809], [0.234, 5.005, 16.637], [4.879, 1.692, 19.037], [8.362, 8.777, 15.615], [2.119, 1.471, 18.958], [3.485, 7.758, 16.26], [1.939, 0.041, 12.331], [2.712, 5.966, 13.911], [0.8, 5.831, 13.606], [4.54, 4.154, 13.094], [6.674, 4.426, 15.955]]}, "structure_after_r2SCAN": {"cell_angstrom": [10.5, 10.5, 30.0], "elements": "O O Si O Si O Si O O O O Si O Si O O Si O O O O O O Si O O O O Si O O O Si Si Si O O Si O O Si O Si O O Si Si O O Si O Si Si O Si Si O O O O O O O O O O O Si O O Si Si O O Hf Hf O O O Hf Hf O O O O Hf Hf O Hf O Hf Hf O O O O O O O Hf Hf O O O O O O O O O Hf Hf O O O Hf Hf O O Hf O Hf O O O O Hf O Hf Hf O Hf Hf O O O O O Hf O Hf O O O Cs Cs O Mg O Cs O Cs Cs O Mg O Cs", "tags": "0000110011101101010100000011000010000101101100111010111101000110010010101112212211121221222121112122111121111221121212222122211122211222121212211111111111111", "positions_angstrom": [[2.664, 7.051, 7.544], [5.564, 3.476, 8.015], [6.219, 0.589, 7.045], [2.446, 10.055, 8.955], [3.682, 5.374, 12.621], [6.601, 2.972, 12.099], [6.163, 3.412, 6.515], [1.375, 8.033, 5.511], [7.779, 8.431, 12.595], [6.54, 6.709, 10.083], [0.112, 7.055, 12.434], [8.824, 4.387, 7.333], [4.797, 6.493, 12.134], [4.961, 2.866, 11.934], [7.292, 1.156, 8.158], [0.733, 5.806, 10.173], [5.41, 6.345, 6.022], [3.998, 7.269, 9.814], [6.736, 7.254, 5.712], [9.897, 0.081, 9.415], [0.376, 8.959, 7.763], [8.032, 5.595, 8.013], [9.531, 3.603, 8.573], [0.558, 3.048, 8.595], [3.46, 4.846, 8.594], [6.916, 9.828, 6.311], [4.33, 1.517, 12.368], [7.536, 9.851, 10.176], [0.179, 8.973, 6.164], [4.008, 6.889, 5.327], [3.392, 2.081, 8.616], [5.607, 4.732, 5.698], [1.277, 4.512, 10.968], [7.649, 8.38, 6.503], [3.836, 6.4, 8.471], [9.908, 4.815, 6.192], [5.872, 1.86, 6.048], [7.794, 1.899, 12.006], [5.21, 6.528, 7.62], [0.771, 8.524, 10.31], [10.406, 3.097, 13.44], [7.77, 8.082, 8.113], [5.247, 7.39, 10.847], [9.063, 7.026, 10.137], [9.162, 8.438, 5.865], [3.307, 0.58, 7.993], [7.849, 6.82, 9.097], [7.204, 0.466, 12.477], [0.392, 4.224, 12.288], [0.934, 4.253, 6.087], [2.774, 4.882, 11.373], [4.21, 3.451, 8.879], [8.285, 0.578, 9.442], [10.101, 4.27, 14.564], [0.75, 9.642, 9.133], [7.054, 9.496, 11.714], [0.987, 2.714, 5.465], [4.701, 3.402, 10.415], [1.383, 4.032, 7.616], [1.86, 5.415, 5.454], [4.829, 0.07, 7.741], [1.18, 3.148, 10.069], [8.348, 1.822, 10.488], [2.594, 0.757, 6.538], [7.766, 3.491, 6.533], [8.919, 2.513, 12.996], [0.278, 0.039, 5.658], [2.464, 6.873, 5.924], [5.512, 8.901, 11.362], [0.528, 1.597, 7.847], [0.04, 7.143, 10.842], [1.073, 1.298, 6.317], [5.25, 4.486, 18.213], [10.602, 4.609, 18.222], [9.15, 4.594, 19.68], [2.8, 8.089, 23.453], [1.33, 8.092, 22.06], [2.792, 2.965, 19.657], [9.301, 8.1, 21.852], [2.802, 1.087, 23.452], [9.023, 8.076, 19.723], [10.451, 9.852, 20.242], [7.981, 6.307, 19.73], [1.655, 9.84, 23.874], [7.672, 8.258, 18.133], [2.802, 4.585, 23.45], [10.718, 2.838, 22.337], [1.701, 3.224, 16.697], [8.055, 4.59, 23.437], [4.1, 6.337, 23.823], [5.464, 6.339, 22.347], [3.841, 1.062, 19.709], [4.098, 9.838, 23.828], [6.673, 6.318, 16.261], [2.711, 9.782, 20.085], [7.922, 9.864, 20.085], [9.301, 1.089, 21.855], [5.238, 2.798, 20.245], [1.333, 4.587, 22.054], [5.462, 9.839, 22.35], [4.008, 4.622, 19.769], [0.895, 6.333, 16.176], [0.93, 1.96, 13.725], [2.739, 6.08, 19.249], [4.047, 8.093, 21.867], [10.441, 0.979, 18.219], [10.482, 6.428, 20.096], [10.36, 8.274, 18.176], [5.18, 8.141, 18.207], [6.577, 8.09, 22.054], [5.466, 2.838, 22.347], [1.236, 2.606, 18.419], [10.46, 2.806, 20.16], [6.579, 1.087, 22.06], [7.955, 2.83, 20.114], [10.72, 6.339, 22.336], [3.826, 8.006, 19.651], [9.352, 6.342, 23.805], [6.909, 9.837, 23.872], [8.054, 8.09, 23.439], [9.305, 4.591, 21.852], [6.563, 6.331, 18.126], [1.654, 2.839, 23.874], [9.35, 9.842, 23.815], [4.051, 1.086, 21.866], [5.198, 9.835, 20.197], [1.252, 9.84, 18.696], [2.4, 8.242, 18.078], [8.056, 1.088, 23.443], [10.716, 9.842, 22.34], [4.099, 2.834, 23.823], [6.513, 9.861, 18.669], [9.091, 1.093, 19.753], [6.579, 4.59, 22.053], [6.91, 2.842, 23.868], [1.657, 6.336, 23.868], [5.14, 6.362, 20.201], [9.349, 2.841, 23.808], [1.053, 6.617, 18.138], [4.051, 4.585, 21.867], [6.564, 2.806, 18.707], [1.333, 1.09, 22.058], [6.911, 6.341, 23.867], [7.681, 1.096, 18.196], [7.859, 5.69, 12.615], [3.433, 1.858, 15.132], [7.795, 4.359, 18.103], [0.368, 4.467, 16.266], [5.217, 1.093, 18.233], [8.889, 8.47, 15.285], [2.464, 0.91, 18.184], [4.171, 7.787, 15.427], [2.275, -0.235, 12.246], [2.756, 5.92, 13.784], [0.824, 5.891, 13.867], [4.574, 4.077, 13.03], [6.948, 3.601, 15.277]]}, "run_times": ["melt and quench of 2 cells with the learned potential PET-MAD, 64 runs (157 atoms): 2,923 to 5,324 s each on 4 vCPUs (AMD EPYC, Intel Xeon).", "r²SCAN relaxation, 126 runs (157 atoms): 111 to 1,093 s each on 16 vCPUs (AMD EPYC, Intel Xeon).", "HSE06 single point, 4 runs (157 atoms): 379 to 848 s each on 16 vCPUs (AMD EPYC, Intel Xeon)."]}